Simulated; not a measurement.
{"formula": "AlVO3", "space_group": "P-1", "property": "Bader charges", "method": {"name": "r²SCAN+U (U = 1 eV on V), with Bader's analysis of the density", "program": "our DFT code", "known_error": "In our tests on over 100 crystals, our DFT code's and VASP's mean charges of an element differed by 0.01 e in the median, and by about 0.3 e at most, in perchlorates, where our DFT code's match a calculation with all the electrons."}, "notes": ["A Bader charge is not an oxidation state: in a salt it's usually smaller, and in an alloy it also counts how the atoms share the space.", "Our own script averages the atoms' charges, and gives any maximum of the density on a bond between two like atoms of a non-metal or metalloid to those atoms.", "The remaining notes are on the crystal's structure and ground state.", "The crystal's structure is within 0.1 Å of space group R-3.", "In our tests on oxides, the gap in r²SCAN with a U missed measured ones by 0.5 eV on average, and was about as often too wide as too narrow.", "r²SCAN+U can choose the wrong magnetic order, or give one to a crystal that really has none.", "With a U, an order of the d orbitals can distort a crystal far more than it really does."], "caution": "The crystal's structure or ground state is in some doubt; see the notes after the results.", "values": {"mean_charges_e": {"Al": 2.59, "V": 1.95, "O": -1.51}, "mean_basin_volumes_Å3": {"Al": 3.2, "V": 7.8, "O": 11.9}}, "structure": {"cell": {"a": 4.886, "b": 4.89, "c": 5.285, "alpha": 90.08, "beta": 116.94, "gamma": 119.83}, "sites": [["Al", "2i", 0.1996, 0.3505, 0.05], ["V", "2i", 0.2042, 0.8486, 0.5552], ["O", "2i", 0.0057, 0.058, 0.2398], ["O", "2i", 0.2865, 0.7311, 0.236], ["O", "2i", 0.3254, 0.5559, 0.763]], "relaxed_in": "r²SCAN+U (U = 1 eV on V)", "starting_structure": "a calculated one from the Materials Project"}, "ground_state": {"method": "r²SCAN+U", "program": "our DFT code", "energy_above_hull_meV_per_atom": 22, "magnetic_order": "antiferromagnetic", "kind_of_order_is_decided_in_this_method": false}, "notes_on_the_results": {"notes": ["The remaining notes are on the crystal's structure and ground state.", "The crystal's relaxation began in space group R-3 with 10 atoms in the primitive cell, and didn't keep that symmetry.", "Learned potentials relaxed some other structures of this formula and put them higher, and DFT didn't calculate them, so one may still be lower.", "The magnetic order is undecided, since the states that were compared may fill their orbitals differently."]}, "run_times": {"this_property": ["Our DFT code, r²SCAN+U single point with Bader charges (20 atoms, 200 k-points, spin-polarised): 25 s on 16 vCPUs (AMD EPYC)."]}}